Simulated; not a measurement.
{"formula": "Nb2Co7", "space_group": "Fmmm", "property": "orbital make-up of the electronic states", "method": {"name": "r²SCAN, with Löwdin's projections of the states", "program": "our DFT code", "known_error": "In our tests on 61 crystals, our DFT code and VASP agreed within 0.05 eV on a centre and 1 point on a share nine times in ten, but another choice of orbitals often changes a share by 10 to 60% of itself, and typically moves a centre by 0.1 eV, or by 0.3 for an early metal's d and 0.7 for a metal's p."}, "notes": ["Our DFT code projects the states on free atoms' orbitals, made orthogonal by Löwdin's method, and our own script averages over energy, so counts and shares are approximate.", "A shell's centre is the mean energy of the middle 80% of its filled states, over all its element's atoms, and its marks are the means around their 10% and 90% points. Its count includes its share of the bonds, so a formally empty shell has one too.", "Energies are from the Fermi level, and states are counted down to −12 eV, or −17 for Nb 4d. A shell may have gaps between its marks, so its centre is a mean and needn't be a level. Weight in a distant band can pull a mark far out, and the centre too.", "Densities of states are of both spins, and are converged to about 5%, except beside narrow peaks and in dips. Those at the Fermi level are averaged over about 0.1 eV, so beside a steep edge they take in its tail.", "The rest of the states lies in shells that aren't named, such as most elements' outer s, or in no orbital, as between the atoms. Most metals' empty p shells aren't projected on, so their neighbours' counts and shares take in part of that weight.", "The remaining notes are on the crystal's structure and ground state.", "r²SCAN puts the magnetic metals Cr, Fe and Co too low in energy beside many of their compounds, so one that has been made can seem unstable, most of all where that element is among its competing phases.", "r²SCAN can give a metal moments that are too large, or that the real one lacks, and can choose the wrong order."], "structure": {"cell": {"a": 4.456, "b": 8.31, "c": 11.884}, "sites": [["Nb", "8i", 0, 0, 0.3665], ["Co", "4a", 0, 0, 0], ["Co", "8e", 0.25, 0.25, 0], ["Co", "16m", 0, 0.1625, 0.1763]], "relaxed_in": "r²SCAN", "starting_structure": "a calculated one from the Materials Cloud three-dimensional crystals database, as copied in the data set Massive Atomic Diversity"}, "values": {"filled_shells": {"Nb 4d": {"electrons_per_atom": 4.4, "centre_eV": -2.86, "lower_mark_eV": -5.2, "upper_mark_eV": -0.6}, "Co 3d": {"electrons_per_atom": 7.8, "centre_eV": -2.73, "lower_mark_eV": -4.7, "upper_mark_eV": -0.9}}, "states_at_the_fermi_level_per_eV_per_atom": 1.0, "mean_states_per_eV_per_atom_in_ranges_from_the_fermi_level": {"−1.5 to 0 eV": 0.98, "−0.3 to 0 eV": 1.07, "0 to 0.3 eV": 0.95, "0 to 1.5 eV": 1.04}, "shares_at_the_fermi_level_percent": {"Co 3d": 74, "Nb 4d": 18, "the rest": 8}, "states_at_the_fermi_level_per_eV_per_atom_of_its_element": {"Nb 4d": 0.79, "Co 3d": 0.95}}, "ground_state": {"method": "r²SCAN", "program": "our DFT code", "energy_above_hull_meV_per_atom": 11, "magnetic_order": "ferromagnetic"}, "notes_on_the_results": {"notes": ["Within 1.5 eV of the Fermi level the density of states, per eV and atom and averaged over about 0.1 eV, is highest (1.41) at the lower end of that range. Within 1.5 eV of the Fermi level it is lowest (0.79) at −0.50 eV.", "The remaining notes are on the crystal's structure and ground state.", "The crystal's relaxation began in space group C2/m with 9 atoms in the primitive cell, and ended within 0.03 Å of the higher symmetry of space group Fmmm."]}, "run_times": {"this_property": ["Our DFT code, r²SCAN single point with density of states (9 atoms, 10×10×10 k-mesh, 18×18×18 k-mesh for the density of states, spin-polarised): 94 s on 16 vCPUs (AMD EPYC)."]}}